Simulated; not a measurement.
{"series": "Capture at the levels of Sc_Si–Sc_Si in 4H-SiC", "what_changes": "the charge", "about": "These values are gathered from the members' own records, and the series may have further members that aren't given here. A pair of members is compared in the methods that have both. The methods disagree on it if two put it in opposite orders, each by more than any stated margin, and it's otherwise too close to tell if one is within that margin. Signs are counted likewise. A percentage is null where the mean size is within the margin. Agreement between methods doesn't show that they're right.", "quantities": [{"quantity": "the level above the valence band, in eV", "methods_and_checks": ["DFT, in supercells of 120 to 224 sites, with the screened hybrid HSE06, r²SCAN with 1/ε∞ of exact exchange (DD-r²SCAN), the middle-range hybrid HISS and plain r²SCAN. Each has its own band edges and its own curves, along the line between the two charges' minima. A small v is a vacancy. HSE06's levels passed their lab check, missing 55 measured ones, mostly in Si, Ge and GaN, by 0.13 eV on average (10% of the gap), while HISS's and r²SCAN's failed it. HSE06's differences within a host missed by 0.14 eV, nearly their own mean size, its only three in oxides were about 0.4 eV too shallow, and no gate oxide or silicon nitride was checked."], "members": [{"member": "(0/-1)", "note": "It lies on the quasi-cubic site of Si and the quasi-cubic site of Si. Its own record has further notes.", "HSE06": 0.51, "DD-r²SCAN": 0.69, "HISS": 0.77, "r²SCAN": 0.23}, {"member": "(-1/-2)", "note": "It lies on the quasi-cubic site of Si and the quasi-cubic site of Si. Its own record has further notes.", "HSE06": 0.93, "DD-r²SCAN": 1.1, "HISS": 1.23, "r²SCAN": 0.64}], "agreement": {"margin": 0.03, "all methods": {"on_each_member's_sign": {"disagree": 0}, "on_each_pair's_order": {"disagree": 0}}, "DD-r²SCAN against HSE06": {"on_each_member's_sign": {"disagree": 0}, "on_each_pair's_order": {"disagree": 0}, "mean_difference": 0.175, "mean_absolute_difference_as_percent_of_the_mean_size": 24.3, "mean_absolute_difference_in_changes_between_members_as_percent_of_their_mean_size": 2.4}, "HISS against HSE06": {"on_each_member's_sign": {"disagree": 0}, "on_each_pair's_order": {"disagree": 0}, "mean_difference": 0.28, "mean_absolute_difference_as_percent_of_the_mean_size": 38.9, "mean_absolute_difference_in_changes_between_members_as_percent_of_their_mean_size": 9.5}, "r²SCAN against HSE06": {"on_each_member's_sign": {"disagree": 0}, "on_each_pair's_order": {"disagree": 0}, "mean_difference": -0.285, "mean_absolute_difference_as_percent_of_the_mean_size": 39.6, "mean_absolute_difference_in_changes_between_members_as_percent_of_their_mean_size": 2.4}}}, {"quantity": "the mean of the two charges' relaxation energies, in eV", "methods_and_checks": ["DFT, in supercells of 120 to 224 sites, with the screened hybrid HSE06, r²SCAN with 1/ε∞ of exact exchange (DD-r²SCAN), the middle-range hybrid HISS and plain r²SCAN. Each has its own band edges and its own curves, along the line between the two charges' minima. A small v is a vacancy. These missed their lab check: 20 in HSE06, mostly in GaN, were too large by 0.17 eV on average (53% of their mean), as an offset and not a factor, though changes within a host were good to 28%."], "members": [{"member": "(0/-1)", "note": "It lies on the quasi-cubic site of Si and the quasi-cubic site of Si. Its own record has further notes. In HSE06, DD-r²SCAN, HISS and r²SCAN Sc_Si–Sc_Si(-1) changes its electronic state on the way to the conduction band, probably as its remaining hole hops to the carrier's atom.", "HSE06": 0.39, "DD-r²SCAN": 0.42, "HISS": 0.5, "r²SCAN": 0.22}, {"member": "(-1/-2)", "note": "It lies on the quasi-cubic site of Si and the quasi-cubic site of Si. Its own record has further notes.", "HSE06": 0.35, "DD-r²SCAN": 0.37, "HISS": 0.43, "r²SCAN": 0.22}], "agreement": {"margin": 0.03, "all methods": {"on_each_member's_sign": {"disagree": 0}, "on_each_pair's_order": {"agree": 0, "disagree": 0}}, "DD-r²SCAN against HSE06": {"on_each_member's_sign": {"disagree": 0}, "on_each_pair's_order": {"disagree": 0}, "mean_difference": 0.025, "mean_absolute_difference_as_percent_of_the_mean_size": 6.8, "mean_absolute_difference_in_changes_between_members_as_percent_of_their_mean_size": 25.0}, "HISS against HSE06": {"on_each_member's_sign": {"disagree": 0}, "on_each_pair's_order": {"disagree": 0}, "mean_difference": 0.095, "mean_absolute_difference_as_percent_of_the_mean_size": 25.7, "mean_absolute_difference_in_changes_between_members_as_percent_of_their_mean_size": 75.0}, "r²SCAN against HSE06": {"on_each_member's_sign": {"disagree": 0}, "on_each_pair's_order": {"agree": 0, "disagree": 0}, "mean_difference": -0.15, "mean_absolute_difference_as_percent_of_the_mean_size": 40.5, "mean_absolute_difference_in_changes_between_members_as_percent_of_their_mean_size": 100.0}}}, {"quantity": "the classical barrier to capturing a hole, in eV, where the level is in the gap and the curves give one under 2.5", "methods_and_checks": ["DFT, in supercells of 120 to 224 sites, with the screened hybrid HSE06, r²SCAN with 1/ε∞ of exact exchange (DD-r²SCAN), the middle-range hybrid HISS and plain r²SCAN. Each has its own band edges and its own curves, along the line between the two charges' minima. A small v is a vacancy. These missed their lab check: half of 16 in HSE06 were 0.12 to 2.3 eV where the measured activation energy is under 0.09, so a high one doesn't show that the real capture is slow."], "members": [{"member": "(0/-1)", "note": "It lies on the quasi-cubic site of Si and the quasi-cubic site of Si. Its own record has further notes. HSE06's, DD-r²SCAN's and HISS's rest on an extended curve. In r²SCAN the carrier moves to other atoms on the way to the valence band, and the curves follow it.", "HSE06": 0.04, "HISS": 0.05, "r²SCAN": 0.01}, {"member": "(-1/-2)", "note": "It lies on the quasi-cubic site of Si and the quasi-cubic site of Si. Its own record has further notes. HSE06's, DD-r²SCAN's and HISS's rest on an extended curve."}]}]}